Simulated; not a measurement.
{"material": "amorphous Al₆₆Zr₃₄ oxide", "nominal_atomic_percent": {"Al": 24.72, "O": 62.55, "Zr": 12.73}, "how_its_cells_were_made": "The learned potential PET-MAD-S 1.6 cooled 6 melts of about 98 atoms (starting temperature 3300 to 4100 K) at 72 to 89 K/ps, with its pressure corrected to DFT's, to 45% of their starting temperature, and then to 300 K in a few ps. VASP, in r²SCAN+rVV10 without spin, then relaxed each glass's atoms and volume at 0 K. Springs kept the hot anions from pairing. So fast a quench leaves more disorder than a real glass has, and the composition may really crystallise or unmix.", "cell": "Number 6 of 6. One cell's values scatter about the glass's.", "atoms_in_the_cell": {"Al": 24, "O": 60, "Zr": 12}, "structure": {"method": "A learned potential's quench, last relaxed in r²SCAN+rVV10 by our DFT code.", "cubic_cell_side_angstrom": 10.434, "positions_angstrom": {"Al": [[8.05, 5.47, 0.87], [1.34, 0.61, 6.31], [1.91, 0.46, 1.55], [5.9, 8.93, 0.77], [0.89, 2.37, 3.69], [8.12, 8.78, 3.22], [3.26, 3.27, 1.91], [8.36, 3.02, 9.42], [8.6, 3.75, 3.43], [10.31, 9.9, 3.74], [7.35, 1.22, 4.17], [6.11, 7.17, 2.79], [4.5, 4.63, 4.21], [10.11, 6.51, 2.33], [5.01, 5.08, 1.02], [5.97, 2.84, 6.44], [8.66, 1.66, 6.98], [9.44, 8.08, 10.04], [2.0, 5.49, 3.19], [6.46, 4.97, 8.69], [0.11, 3.58, 7.81], [4.32, 0.27, 7.46], [3.23, 8.4, 2.52], [9.77, 5.6, 5.3]], "O": [[3.74, 5.11, 2.27], [4.89, 3.29, 0.84], [3.83, 1.38, 8.75], [7.87, 4.78, 9.71], [2.87, 4.99, 4.84], [1.23, 6.13, 1.55], [8.56, 10.36, 3.88], [0.05, 1.71, 7.08], [2.11, 3.33, 7.63], [7.29, 2.65, 3.12], [5.76, 3.44, 8.12], [5.35, 6.18, 4.04], [9.05, 4.88, 2.17], [4.79, 8.01, 1.85], [2.52, 7.27, 3.63], [0.31, 5.89, 3.89], [5.96, 10.04, 7.4], [7.19, 8.44, 1.83], [0.57, 5.19, 8.61], [8.64, 3.43, 7.61], [9.2, 9.81, 10.21], [10.16, 2.75, 9.51], [9.83, 8.32, 2.99], [0.62, 7.8, 9.4], [3.12, 7.31, 9.99], [8.95, 6.98, 6.04], [8.85, 10.11, 7.13], [8.22, 4.92, 4.74], [2.6, 3.93, 0.13], [9.12, 6.88, 0.8], [6.06, 8.24, 9.62], [3.75, 9.18, 8.43], [1.27, 7.23, 6.48], [8.54, 7.99, 8.54], [3.03, 10.28, 6.23], [1.92, 1.68, 4.93], [3.38, 9.61, 3.8], [2.31, 9.21, 1.3], [1.42, 0.58, 10.32], [0.6, 9.64, 5.33], [0.28, 4.49, 6.21], [6.33, 6.26, 7.51], [4.36, 3.0, 3.52], [7.14, 7.73, 4.2], [6.12, 0.16, 0.34], [5.85, 0.62, 3.45], [0.67, 0.71, 2.77], [3.23, 1.45, 2.02], [5.21, 5.54, 9.79], [7.35, 1.85, 5.82], [8.1, 1.32, 8.72], [1.7, 3.63, 2.79], [6.5, 5.77, 1.69], [1.03, 9.96, 7.93], [5.68, 4.32, 5.56], [3.29, 5.48, 8.28], [4.03, 7.37, 6.43], [7.61, 2.57, 0.53], [9.71, 2.66, 4.14], [4.71, 1.67, 6.14]], "Zr": [[1.76, 5.76, 10.04], [10.24, 0.77, 9.15], [3.67, 3.28, 8.92], [9.97, 8.35, 7.12], [6.15, 1.84, 1.51], [3.92, 1.12, 4.31], [6.81, 6.15, 5.54], [2.68, 8.35, 5.42], [4.58, 7.25, 8.46], [2.18, 9.13, 9.59], [7.31, 9.77, 8.7], [2.1, 5.27, 6.68]]}}, "density": {"method": "The volume that VASP's r²SCAN+rVV10 gave after the learned potential's quench.", "known_error": "It was 4% from the measured density (root mean square) in 45 oxide glasses and dense films.", "g_per_cm3": 3.95}, "thermal_conductivity": {"method": "Calculated by the harmonic theory of Allen and Feldman, in r²SCAN+rVV10 without spin, by our plane-wave PAW DFT code. That relaxed the cell's atoms again at its volume, to 0.003 eV/Å, and found its force constants by perturbation theory, at 500 eV and Γ. They were interpolated to 4×4×4 wavevectors, with the long-ranged forces of the Born charges. A mode's diffusivity sums its couplings to the others by the heat flux, and we gave that sum's delta function a Gaussian's standard deviation of 1.4 meV, which is four spacings of the lower half of the modes. The modes have Bose–Einstein statistics, and the structure is frozen at every temperature. Anharmonicity, the long free paths of sound waves, any electrons' heat and a film's interfaces are left out.", "known_error": "It usually reads low, and it failed its check on films. For about 55 bulk oxide glasses at room temperature, it gave a median 0.8 of the measured value, and 0.65 to 1.1 for eight in ten. About a quarter of those were measured as diffusivities, which we multiplied by our own heat capacities. For 19 oxide and nitride films the median was 0.8 too, but that range was 0.5 to 1.6, and it predicted the changes between one laboratory's films no better than assuming none. In–Zn and In–Ga–Zn oxides read 0.45 to 0.75, and no oxide of Hf or Zr could be checked. Other temperatures are nearly unchecked, and the cold values can be much lower still, as Si₃N₄'s was at 100 K.", "at_300_k_w_per_m_k": 1.07, "along_x_y_and_z_at_300_k_w_per_m_k": [1.04, 1.14, 1.02], "by_temperature_w_per_m_k": {"100 K": 0.44, "150 K": 0.667, "200 K": 0.842, "250 K": 0.971, "300 K": 1.07, "400 K": 1.19, "500 K": 1.26, "600 K": 1.31}}, "dielectric_response": {"method": "Perturbation theory in r²SCAN+rVV10 by our DFT code, on a shifted 2×2×2 mesh, with the ions' part from the harmonic modes at Γ. One soft mode can dominate that part in a cell.", "known_error": "These weren't themselves checked against measurements. In 356 oxide cells both constants were a median 2% above those of a method in VASP, whose static constant erred by about 25% against measured oxides. That one was 1.6 to 1.8 times too high for five of nine films with much La or Zr, and only 0.4 to 0.6 of the four highest measured constants, those of Nb₂O₅, SrTa₂O₆, LaLuO₃ and a bismuth borate.", "electronic_dielectric_constant": 3.38, "static_dielectric_constant": 11.7, "mean_born_charges_e": {"Al": 2.87, "O": -2.05, "Zr": 4.53}}, "run_times": ["r²SCAN+rVV10 relaxation, perturbation theory with a field and Allen–Feldman sums in our DFT code (96 atoms): 405 s on 16 vCPUs (AMD EPYC)."]}